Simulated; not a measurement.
{"formula": "Hg3PI3", "space_group": "Pm", "property": "refractive index and optical absorption", "method": {"name": "r²SCAN+rVV10 by independent particles, moved to HSE06's gap, without excitons, local fields, phonons or spin–orbit coupling", "program": "dft", "known_error": "In our tests on 54 crystals with direct gaps over 1.2 eV, it missed the refractive index measured below the gap by 3% on average, while Abbe numbers were about a quarter too high, and absorption near the edge was often only half the measured."}, "notes": ["If p, d or f levels of Hg and I form a band edge, spin–orbit coupling mixes them, which can shrink the spread between polarisations.", "The onsets share the error of HSE06's gap. In our tests on 150 semiconductors to which it gave 1 to 4 eV, HSE06 missed the measured gap by 0.3 eV on average, and was up to about 1 eV too narrow in ionic ones.", "The remaining notes are on the crystal's structure and ground state.", "The gap in r²SCAN+rVV10 is typically 20 to 30% too narrow, by our tests.", "With spin–orbit coupling a gap in r²SCAN+rVV10 is usually too narrow, so it needn't be nearer the real one than the gap without."], "caution": "Some of these results are doubtful; see the notes after them.", "structure": {"cell": {"a": 7.391, "b": 4.534, "c": 7.206, "beta": 79.58}, "sites": [["Hg", "1a", 0, 0, 0], ["Hg", "1a", 0.5176, 0, 0.8834], ["Hg", "1b", 0.2249, 0.5, 0.6028], ["P", "1a", 0.2489, 0, 0.7306], ["I", "1a", 0.6607, 0, 0.221], ["I", "1b", 0.1922, 0.5, 0.2073], ["I", "1b", 0.7623, 0.5, 0.6959]], "relaxed_in": "r²SCAN+rVV10", "starting_structure": "a calculated one, made by putting other elements into a structure from the Materials Project or the Crystallography Open Database and relaxing it with the learned potential PET-OMat"}, "values": {"refractive_index_at_long_wavelengths": 2.67, "electronic_permittivity": 7.11, "refractive_index_at_589_nm": 3.05, "refractive_index_at_589_nm_by_polarisation": {"at 31° from a": 2.97, "at 21° from c": 3.06, "along b": 3.13}, "birefringence_at_long_wavelengths": 0.103, "birefringence_at_589_nm": 0.159, "abbe_number": null, "onset_of_direct_absorption_at_1_per_μm_eV": 1.65, "onset_above_band_gap_eV": 0.03, "onset_of_direct_absorption_at_10_per_μm_eV": 2.36, "direct_absorption_at_589_nm_per_μm": 6.3, "efficiency_of_an_ideal_solar_cell_0.5_μm_thick_by_direct_absorption_percent": 28.9}, "ground_state": {"method": "r²SCAN+rVV10", "program": "dft", "energy_above_hull_meV_per_atom": 47, "magnetic_order": "none"}, "notes_on_the_results": {"notes": ["Every transition is moved up by 0.48 eV, which makes the least direct gap 1.62 eV, as in HSE06. That is also its band gap.", "The transition across r²SCAN+rVV10's least direct gap, at Γ, is allowed: its Kane energy 2|p|²/m is 4.35 eV, as a mean over polarisations. Another strong transition lies only 0.05 eV higher, and isn't counted.", "Some polarisation reaches 1 per μm at 1.62 eV, and at 2.03 eV all of them do, a spread of 0.41 eV. The first polarisation lies along b and the last at 27° from a, 90° apart.", "Up to 9 eV, the mean ε₂, smoothed by 0.1 eV, has peaks of 8.5 at 4.1 eV and 6.0 at 6.3 eV.", "Light of 589 nm lies above the direct gap, so the index there is the real part of a complex one, which we haven't tested and which can change fast with the wavelength. The mean index rises by 0.0167 from 656 to 486 nm, for an Abbe number of 122.7, which doesn't count, since the crystal absorbs at or near those wavelengths.", "Sunlight (AM1.5G) offers 24.8 mA/cm² above the band gap of 1.62 eV, of which a film 500 nm thick on a mirror, with no reflection at its front, absorbs 23.8. With only the radiative loss of a perfect absorber with that gap, a film's efficiency would be 28.9%.", "Spin–orbit coupling, which is left out, narrows the least direct gap by 0.17 eV, and may move the onsets by as much. The absorption at 589 nm could then be much stronger.", "The remaining notes are on the crystal's structure and ground state.", "The crystal's relaxation moved far from the starting structure."]}, "run_times": {"this_property": ["HSE06 single point (7 atoms, 64 k-points): 16 s on 16 vCPUs (AMD EPYC).", "r²SCAN+rVV10 single point with independent-particle optics (7 atoms, 72 k-points, 36-point k-mesh for the optics, 100 bands, k·p interpolation between the k-points): 32 s on 4 vCPUs (AMD EPYC).", "r²SCAN+rVV10 single point with independent-particle optics (7 atoms, 72 k-points, 1 k-point for the optics, 13 empty bands): 23 s on 4 vCPUs (AMD EPYC).", "Together these used 7.9 vCPU-minutes."]}}